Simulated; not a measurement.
{"film": "amorphous Ga–Zn oxide (Ga:Zn = 1:2)", "defect": "one added H", "method": "Plane-wave PAW DFT in VASP 6.6.1, with the potentials In_d, Ga_d_GW, Zn, O and H, at 450 eV, in a periodic amorphous cell of about 72 metal atoms, made self-consistent at the one k-point (¼, ¼, ¼). Each run begins with a rough one in PBEsol, which in a charged cell gives a BRMIX warning, as it starts from neutral atoms. Every run is a single point at a structure that r²SCAN relaxed in our DFT code, in a cell that a learned potential had quenched. A defect's structure is a minimum from a search about one site. It needn't be the lowest there, nor its charge the stable one. The cell has one defect for about 100 O, and a uniform background cancels any charge. Its O are matched to the perfect film's by the least movement, which also names any vacant site, and a distance from the defect is from the nearest of that site and its H. r²SCAN and LAK are meta-GGAs, and HSE06 is a screened hybrid. A quadrupole coupling, as NMR sees it, is C_Q = eQV_zz/h, where V_zz is the largest principal value in size of the electric field gradient at the nucleus, with the atoms at rest and no spin. η is that tensor's asymmetry, from 0 to 1, and near 1 the sign of C_Q means little. Q is 2.85783 for ²H, −25.58 for ¹⁷O, 772 for ¹¹⁵In, 107 for ⁷¹Ga and 122 for ⁶⁷Zn, in mb (Pyykkö, Mol. Phys. 116, 1328, 2018), the last good to 8%. The cores are frozen, so their polarisation is left out. The atoms described are any H, any hydroxyl's O, the nearest metal to any H on metal and, where electrons are trapped, the nearby metal or pair of metals whose spheres gain most s electrons in r²SCAN. Beside an H, those must also match the metals that hold the electrons in our DFT code. If that leaves no O or no metal, the most changed one is added, which is that within 4 Å whose 1s level the defect moves most, up or down. In, Ga and Zn count as bonded to O within 2.65, 2.35 and 2.5 Å, and to H within 2.45, 2.2 and 2.25, and H to O within 1.3.", "film's_making": "The film is modelled by 7 cubic, periodic and stoichiometric cells of 156 atoms, with no surface and no hydrogen of their own. A learned potential cooled each from a melt, at 30 K/ps from 1,900 to 700 K, at no pressure. Most compositions were cooled more slowly, but those like this one then tend to crystallise. 1 more of this film's cells was dropped for beginning to crystallise. r²SCAN relaxed the cells to zero pressure, though a cube keeps a shear stress of about 1 GPa, and aged them: it put a vacancy (neutral, and +2) or a proton at each O, or a hydride beside each metal atom, relaxed, undid that and relaxed again, and kept any form that was over 0.04 eV lower with no O–O or metal–metal bond. A wider search can still find lower ones. A sputtered or ALD film isn't made so, and its structure may differ.", "known_errors": "Against PySCF's r²SCAN with all electrons in 11 small molecules, the gradients at In, Ga and Zn were on average 10 to 12% too small with the usual potentials, and 2 to 4% with semicore ones, which free the next s and p shells. With either they were about 4% too small at O, and 3% too large at H. In four cells of amorphous InGaZnO₄, semicore potentials raised In's by 10%, Ga's by 9% and Zn's by 4%. No value here is corrected for that. In five defects' cells with the usual potentials, a cutoff of 600 eV or four k-points moved an element's in r²SCAN by under 1% on average. No larger cell was tried, and no second code has repeated a film.", "lab_check": "Against seven measured couplings of Zn, Ga and O in crystalline oxides and hydroxides, r²SCAN's median miss was 20%, which misses our bar of 15%, LAK's 20% and HSE06's 18%. r²SCAN's were 20 to 26% too small at three Ga, 43% at the one Zn, and up to 17% too large at three O. With semicore potentials, which we tried afterwards, its median miss was 18%. We found none at In or H, or in a film.", "series": "Quadrupole couplings: added H atoms in amorphous Ga–Zn oxide (Ga:Zn = 1:2)", "cell": {"name": "cell 5, site 138", "atoms_with_no_defect": "Ga24 Zn48 O84", "side_Å": 12.67, "film's_density_g/cm³": 5.14}, "charge": "−1", "hydrogen_is": "a hydroxyl", "atoms_within_4_Å_of_the_defect_or_described_below,_by_their_numbers_in_this_cell,_xyz_in_Å": "H 156: 0.00 0.00 0.00; O 112: -0.20 0.95 0.03; O 153: 0.25 -1.68 -0.52; Zn 66: 0.33 1.66 1.75; Ga 7: -1.63 -1.94 -0.40; Zn 41: -2.16 1.26 -0.71; Ga 9: 1.29 -1.17 -1.95; O 86: -2.71 -0.52 -0.01; Zn 36: -0.20 1.73 -2.45; O 121: 0.83 0.19 -3.15; O 85: 2.99 -0.58 -1.56; O 130: -1.03 1.25 3.04; Zn 71: 0.48 -3.50 0.33; O 151: 1.66 2.52 -1.86; O 138: 0.33 3.52 0.76; O 136: -1.46 -3.25 0.91; O 115: 2.04 1.47 2.78; O 132: -1.90 -2.71 -2.03; Zn 29: 2.79 1.09 -2.51; Zn 38: -1.45 -0.44 3.65; Zn 47: -2.72 1.93 -3.08", "about_this_form": ["A wider search in r²SCAN has since found a lower form at this site and charge.", "Its H is bonded as at charge +1, and metals nearby trap the two further electrons. Except in Ga-rich films with no In, such forms nearly always lie over their site's form at +1 in HSE06, even with the Fermi level at the conduction edge."], "nuclei": [{"nucleus": "²H of atom 156", "is": "a hydroxyl's H", "neighbours_(and_how_many_O_each_metal_has)": "nearest O at 0.974 and 1.77 Å; its O has Zn at 1.94 Å (4 O), Zn at 2.11 Å (4 O)", "C_Q_MHz": {"r²SCAN": 0.259, "LAK": 0.259, "HSE06": 0.261}, "η": {"r²SCAN": 0.05, "LAK": 0.05, "HSE06": 0.05}}, {"nucleus": "¹⁷O of atom 112", "is": "a hydroxyl's O", "neighbours_(and_how_many_O_each_metal_has)": "Zn at 1.94 Å (4 O), Zn at 2.11 Å (4 O); H at 0.974 Å", "from_the_defect_Å": 0.97, "in_the_perfect_film": "Zn at 1.89 Å (4 O), Zn at 1.98 Å (4 O), Ga at 2.06 Å (5 O), Zn at 2.09 Å (4 O)", "moved_from_there_Å": 2.39, "in_the_perfect_film_in_r²SCAN": {"C_Q_MHz": 3.15, "η": 0.34}, "C_Q_MHz": {"r²SCAN": 5.53, "LAK": -5.43, "HSE06": 5.65}, "η": {"r²SCAN": 0.89, "LAK": 0.99, "HSE06": 0.91}}, {"nucleus": "⁶⁷Zn of atom 47", "is": "a metal with a share of the trapped electrons", "neighbours": "O at 2.00, 2.01 and 2.03 Å; nearest metal Zn at 2.53 Å", "from_the_defect_Å": 4.54, "in_the_perfect_film": "O at 1.92, 1.96, 2.01 and 2.09 Å; nearest metal Zn at 2.75 Å", "moved_from_there_Å": 0.24, "s_electrons_gained_in_r²SCAN": 0.07, "in_the_perfect_film_in_r²SCAN": {"C_Q_MHz": 17.2, "η": 0.52}, "C_Q_MHz": {"r²SCAN": 13.3, "LAK": 13.6, "HSE06": 13.7}, "η": {"r²SCAN": 0.76, "LAK": 0.8, "HSE06": 0.82}}], "other_atoms_within_4_Å": {"columns": "the atom (and its neighbours), its distance from the defect in Å, C_Q in MHz in the perfect film in r²SCAN, the same here in r²SCAN, LAK and HSE06, and η here in r²SCAN", "rows": ["O 153 (Ga2Zn) 1.77 4.55 4.26 4.01 4.36 0.85", "Zn 66 (4 O) 2.44 37.2 23.6 23.9 24.1 0.47", "Ga 7 (4 O) 2.56 11.7 17.2 17.2 17.9 0.50", "Zn 41 (4 O) 2.60 -22.0 10.1 -10.3 -10.5 0.98", "Ga 9 (4 O) 2.61 16.1 15.3 15.3 15.9 0.48", "O 86 (Ga2Zn) 2.76 5.79 5.77 5.36 6.00 0.48", "Zn 36 (3 O, was 4 O) 3.00 -22.0 -19.9 -21.0 -21.8 0.62", "O 121 (GaZn3) 3.27 2.96 2.09 1.91 2.21 0.60", "O 85 (GaZn2) 3.42 3.93 3.93 3.62 4.03 0.49", "O 130 (Zn3) 3.44 4.62 4.82 4.43 5.01 0.45", "Zn 71 (4 O) 3.55 21.0 22.5 22.9 -22.9 0.95", "O 151 (Zn4) 3.55 -1.29 1.19 1.12 1.22 0.79", "O 138 (GaZn3) 3.61 -3.25 -3.45 -3.36 -3.55 0.08", "O 136 (Ga2Zn) 3.68 -4.13 -3.93 -3.66 -4.15 0.69", "O 115 (GaZn3) 3.74 2.33 2.22 2.09 2.26 0.67", "O 132 (Ga2Zn) 3.89 4.99 4.92 4.58 5.09 0.34", "Zn 29 (4 O) 3.91 48.9 39.8 40.3 40.1 0.15", "Zn 38 (4 O) 3.95 -35.9 -37.3 -37.3 -39.6 0.67"]}, "run_times": ["r²SCAN ground state, with core levels and field gradients, in VASP, 2 runs (156 to 157 atoms): 606 to 847 s each on 16 vCPUs (AMD EPYC).", "LAK ground state, with core levels and field gradients, in VASP (157 atoms): 794 s on 16 vCPUs (AMD EPYC).", "HSE06 ground state, with core levels and field gradients, in VASP (157 atoms): 2,556 s on 16 vCPUs (AMD EPYC)."]}